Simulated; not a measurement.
{"formula": "Ta2Cr3Si", "space_group": "R-3m", "property": "relaxed structure and formation energy", "method": {"name": "r²SCAN", "program": "dft", "known_error": "On alloys and other crystals with few anions or none in our tests, it missed measured formation enthalpies by 0.05 eV per atom and volumes by 1.5% on average. Its competing phases and elements may have used any of our builds. Put on one zero, their energies agreed within 0.13 meV per atom in nine of ten, but about one magnetic run in fifty ended in another state."}, "notes": ["A learned potential took the relaxation's first steps, and DFT finished it. No distortion of lower symmetry was looked for, except any that an order of spins or orbitals brings, so the crystal may be unstable against one.", "The values with spin–orbit coupling rest on a further run, with no atom moved. All the others leave it out.", "The hull is built from a list of measured and predicted phases of these elements, in the same method. Most of those were relaxed by a learned potential and then loosely by DFT, which in a few left the potential's cell as it was.", "In our tests the cohesive energies of 22 transition metals missed by 0.4 eV per atom on average, and a compound carries its elements' errors in proportion.", "The states at the Fermi level are averaged over about 0.1 eV.", "The formation energy is relative to bcc Ta, antiferromagnetic bcc Cr and diamond Si.", "r²SCAN puts the magnetic metals Cr, Fe and Co too low in energy beside many of their compounds, so one that has been made can seem unstable, most of all where that element is among its competing phases. In our tests, the formation energies of CoSb, Co₂P, Zr₂Co, HfCo₂, FeGe, FeSi and Cr₃Si lay about 0.1 to 0.2 eV per atom above measured ones, but those of Pt's alloys with Cr or Fe (CrPt₃, FePt, FePt₃ and Fe₃Pt) lay about as far below."], "values": {"formation_energy_eV_per_atom": -0.265, "energy_above_hull_meV_per_atom": 41, "cohesive_energy_eV_per_atom": 5.44, "band_gap_eV": 0.0, "states_at_fermi_level_per_eV_per_atom": 0.33, "unenhanced_sommerfeld_coefficient_mJ_per_K2_per_mol_of_atoms": 0.77, "density_g_per_cm3": 11.12, "volume_Å3_per_atom": 13.59, "magnetic_order": "none", "formation_energy_with_spin_orbit_eV_per_atom": -0.269, "band_gap_with_spin_orbit_eV": 0.0, "states_at_fermi_level_with_spin_orbit_per_eV_per_atom": 0.34, "dimensions_of_bonding": 3, "is_polar": false, "nearest_neighbours_Å": {"Cr–Cr": 2.41, "Cr–Si": 2.46, "Ta–Si": 2.83}, "neighbours": {"Ta": "3 Si at 2.83 Å, 9 Cr (6 at 2.84 and 3 at 2.91 Å) and 4 Ta (3 at 2.98 and 1 at 3.00 Å)", "Cr": "4 Cr at 2.41 Å, 2 Si at 2.46 Å and 6 Ta (4 at 2.84 and 2 at 2.91 Å) [icosahedron]", "Si": "6 Cr at 2.46 Å and 6 Ta at 2.83 Å [icosahedron]"}, "lowest_mixture_of_other_formulas": [{"formula": "Ta2Si", "space_group": "I4/mcm", "share_of_atoms": 0.5, "formation_energy_eV_per_atom": -0.611, "structure_is_from": "the Materials Project"}, {"formula": "Cr", "share_of_atoms": 0.5}], "energy_above_that_mixture_meV_per_atom": 41}, "structure": {"cell": {"a": 4.819, "c": 12.162}, "sites": [["Ta", "6c", 0, 0, 0.3768], ["Cr", "9d", 0.5, 0, 0.5], ["Si", "3a", 0, 0, 0]], "relaxed_in": "r²SCAN", "before_relaxation": {"source": "a calculated one from the Alexandria database", "space_group": "R-3m", "cell": {"a": 4.85, "c": 12.209}, "sites": [["Ta", "6c", 0, 0, 0.3767], ["Cr", "9d", 0.5, 0, 0.5], ["Si", "3a", 0, 0, 0]]}}, "notes_on_the_results": {"notes": ["Another structure of this formula, one from the Materials Project in space group P6_3/mmc, lies 19 meV per atom below the crystal. That structure has a formation energy of −0.284 eV per atom and 13.6 Å³ per atom, and is listed with 12 atoms in its primitive cell. On its own mesh of k-points, that structure's gap is zero in r²SCAN.", "No lower state came from starting with parallel or opposed spins."]}, "run_times": {"relaxation_and_ground_state": ["The learned potential PET-OMat, first guess at the structure, which DFT may not use (6 atoms): 8 s on 4 vCPUs (AMD EPYC).", "r²SCAN single point, 13 runs: from 8 s (6 atoms, 8×8×8 k-mesh, light settings) to 25 s (12 atoms, 256 k-points, spin-polarised, light settings) on 4 vCPUs (AMD EPYC), summing to 3.4 min.", "r²SCAN single point, 7 runs (12 atoms, spin-polarised, light settings): from 13 s (256 k-points) to 47 s (216 k-points) on 16 vCPUs (AMD EPYC), summing to 2.6 min.", "r²SCAN relaxation (6 atoms, 448 k-points, 5 steps): 14 s on 4 vCPUs (AMD EPYC).", "r²SCAN relaxation, 2 runs (12 atoms, 216 k-points, spin-polarised, 8 steps): 29 to 33 s each on 16 vCPUs (AMD EPYC).", "r²SCAN single point with band energies (6 atoms, 8×8×8 k-mesh, bands at 288 k-points): 20 s on 4 vCPUs (AMD EPYC).", "r²SCAN single point with density of states (6 atoms, 6×6×6 k-mesh, 12×12×12 k-mesh for the density of states): 12 s on 4 vCPUs (AMD EPYC).", "r²SCAN+SOC single point with density of states (6 atoms, 6×6×6 k-mesh, 12×12×12 k-mesh for the density of states): 15 s on 16 vCPUs (AMD EPYC).", "Together these used 80 vCPU-minutes."]}}